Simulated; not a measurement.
{"formula": "C18H14FNO4", "space_group": "P2_1", "property": "orbital make-up of the electronic states", "method": {"name": "r²SCAN+rVV10, with Löwdin's projections of the states", "program": "our DFT code", "known_error": "In our tests on 61 crystals, our DFT code and VASP agreed within 0.05 eV on a centre and 1 point on a share nine times in ten, but another choice of orbitals often changes a share by 10 to 60% of itself, and typically moves a centre by 0.1 eV, or by 0.3 for an early metal's d and 0.7 for a metal's p."}, "notes": ["Our DFT code projects the states on free atoms' orbitals, made orthogonal by Löwdin's method, and our own script averages over energy, so counts and shares are approximate.", "A shell's centre is the mean energy of the middle 80% of its filled states, over all its element's atoms, and its marks are the means around their 10% and 90% points. Its count includes its share of the bonds, so a formally empty shell has one too.", "Energies are from the valence-band top, and states are counted down to −12 eV. A shell may have gaps between its marks, so its centre is a mean and needn't be a level. Weight in a distant band can pull a mark far out, and the centre too.", "The shares of the highest filled and the lowest empty state are means over any states that are degenerate with them. Those within 0.3 eV can differ, since a flatter band nearby can outweigh that state.", "The rest of the states lies in shells that aren't named, such as most elements' outer s, or in no orbital, as between the atoms.", "The remaining notes are on the crystal's structure and ground state.", "In a crystal of molecules, the gap in r²SCAN+rVV10 was typically 35 to 45% narrower than by G₀W₀ in our tests."], "caution": "Some of these results are doubtful; see the notes after them.", "values": {"filled_shells": {"C 2p": {"electrons_per_atom": 2.7, "centre_eV": -5.51, "lower_mark_eV": -9.9, "upper_mark_eV": -1.5}, "H 1s": {"electrons_per_atom": 0.7, "centre_eV": -5.98, "lower_mark_eV": -9.9, "upper_mark_eV": -3.2}, "O 2p": {"electrons_per_atom": 4.4, "centre_eV": -4.57, "lower_mark_eV": -8.6, "upper_mark_eV": -1.2}, "N 2p": {"electrons_per_atom": 3.4, "centre_eV": -6.51, "lower_mark_eV": -11.6, "upper_mark_eV": -1.8}, "F 2p": {"electrons_per_atom": 5.3, "centre_eV": -6.31, "lower_mark_eV": -9.4, "upper_mark_eV": -3.5}}, "shares_within_0.3_eV_of_the_valence_band_top_percent": {"C 2p": 58, "O 2p": 34, "H 1s": 5, "N 2p": 1, "the rest": 2}, "shares_within_0.3_eV_of_the_conduction_band_bottom_percent": {"C 2p": 62, "O 2p": 28, "H 1s": 5, "the rest": 4}, "shares_of_the_highest_filled_state_percent": {"C 2p": 57, "O 2p": 36, "H 1s": 5, "N 2p": 1, "the rest": 2}, "shares_of_the_lowest_empty_state_percent": {"C 2p": 59, "O 2p": 31, "H 1s": 5, "the rest": 4}}, "structure": {"cell": {"a": 7.446, "b": 6.864, "c": 13.647, "beta": 95.84}, "sites": [["C", "2a", 0.0192, 0.0099, 0.1843], ["C", "2a", 0.0155, 0.3193, 0.8428], ["C", "2a", 0.0257, 0.6657, 0.2217], ["C", "2a", 0.0954, 0.0424, 0.2811], ["C", "2a", 0.1148, 0.0436, 0.9169], ["C", "2a", 0.1016, 0.6943, 0.3165], ["C", "2a", 0.1123, 0.8747, 0.5227], ["C", "2a", 0.1338, 0.8881, 0.3452], ["C", "2a", 0.2123, 0.8776, 0.6236], ["C", "2a", 0.3417, 0.0504, 0.637], ["C", "2a", 0.3878, 0, 0.4568], ["C", "2a", 0.379, 0.6148, 0.0756], ["C", "2a", 0.3841, 0.4319, 0.1186], ["C", "2a", 0.4373, 0.0685, 0.7394], ["C", "2a", 0.4449, 0.25, 0.7858], ["C", "2a", 0.4749, 0.0263, 0.5601], ["C", "2a", 0.4626, 0.7752, 0.1213], ["C", "2a", 0.476, 0.4101, 0.2119], ["H", "2a", 0.0122, 0.6299, 0.8658], ["H", "2a", 0.0613, 0.96, 0.9752], ["H", "2a", 0.1253, 0.1893, 0.3063], ["H", "2a", 0.1146, 0.8764, 0.6774], ["H", "2a", 0.1335, 0.5748, 0.3671], ["H", "2a", 0.2588, 0.0175, 0.9129], ["H", "2a", 0.2646, 0.1843, 0.6207], ["H", "2a", 0.2886, 0.7406, 0.6315], ["H", "2a", 0.3152, 0.3115, 0.0798], ["H", "2a", 0.3791, 0.3739, 0.7483], ["H", "2a", 0.4417, 0.3966, 0.4226], ["H", "2a", 0.4566, 0.9156, 0.0849], ["H", "2a", 0.4327, 0.6487, 0.441], ["H", "2a", 0.4782, 0.2678, 0.2469], ["O", "2a", 0.017, 0.9928, 0.8244], ["O", "2a", 0.0459, 0.3295, 0.4936], ["O", "2a", 0.0855, 0.2477, 0.9322], ["O", "2a", 0.4668, 0.0406, 0.3857], ["N", "2a", 0.2136, 0.922, 0.4442], ["F", "2a", 0.289, 0.6374, 0.9848]], "relaxed_in": "r²SCAN+rVV10", "starting_structure": "a measured one from the Crystallography Open Database"}, "ground_state": {"method": "r²SCAN+rVV10", "program": "our DFT code", "energy_above_hull_meV_per_atom": 258, "magnetic_order": "none"}, "notes_on_the_results": {"notes": ["What a shell has below the lowest energy that is counted, as in the 2s bands of N, O and F, is left out, so its count can be short. That limit may run through a band here, so the marks and centres of N 2p may depend on it.", "The remaining notes are on the crystal's structure and ground state.", "Its volume ends 9% smaller than in the measured structure from which it began. The calculation leaves out thermal and zero-point expansion."]}, "run_times": {"this_property": ["Our DFT code, r²SCAN+rVV10 single point with density of states (76 atoms, 48 k-points, 256-point k-mesh for the density of states): 2.6 min on 16 vCPUs (AMD EPYC)."]}}